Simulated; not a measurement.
{"formula": "C6H8ClCuN2", "space_group": "C2/c", "property": "surface energy and band edges", "of": {"face": "(1 0 0)", "termination": "H2Cl, with 2 C at 0.48 Å beneath it as cut"}, "method": {"name": "r²SCAN+rVV10 on a slab, with HSE06 for the band edges that are marked so", "program": "dft", "known_error": "In our tests on ten faces, ionisation energies were on average 0.4 eV off in HSE06 and 0.8 in r²SCAN, and up to 1.1 and 1.7 too low (MgO), and seven faces' affinities 0.3 and 0.4 eV off on average, and up to 0.9 and 1.2; the surface energy is untested."}, "notes": ["Layers, chains or molecules can stay where the learned potential left them, with forces under the limit, so the outer atoms' moves are unsure.", "The cut breaks 4.6 Cu–Cl (2.48 Å) bonds per nm², for the two new faces together.", "The slab is bare and stoichiometric. A learned potential (PET-OMat) chose its cut and starting positions, from which r²SCAN+rVV10 relaxed it, with its middle held. A reconstruction may have been missed.", "The remaining notes are on the crystal's structure and ground state.", "r²SCAN binds monovalent Cu in halides too weakly against divalent Cu and the metal, by 0.3 to 0.5 eV for each Cu atom in our tests against measurement. So it makes the real CuCl, CuBr and CuI unstable, and halides with less Cu too stable.", "r²SCAN+rVV10 puts Cu's and Ag's filled d levels too high, so such a compound's gap is typically 0.6 to 1.1 eV too narrow, and can close."], "values": {"surface_energy_J_per_m2": 0.22, "ionisation_energy_eV": 5.48, "electron_affinity_eV": 3.99, "ionisation_energy_hse06_eV": 6.25, "electron_affinity_hse06_eV": 3.69, "gap_at_face_eV": 1.49, "tensile_surface_stress_averaged_over_directions_N_per_m": 0.4, "outer_atoms_move_out_from_slab_middle_A": {"Cl": -0.05, "H": {"least": 0.07, "greatest": 0.2}}}, "structure": {"cell": {"a": 18.705, "b": 6.97, "c": 12.394, "beta": 118.03}, "sites": [["N", "8f", 0.1305, 0.0889, 0.0436], ["N", "8f", 0.1385, 0.061, 0.7577], ["H", "8f", 0.0083, 0.2374, 0.0888], ["H", "8f", -0.007, 0.3233, 0.6074], ["H", "8f", 0.0378, 0.0787, 0.3493], ["H", "8f", 0.0816, 0.3972, 0.7406], ["H", "8f", 0.0706, 0.4462, 0.5929], ["H", "8f", 0.0851, 0.2983, 0.4173], ["H", "8f", 0.196, 0.3192, 0.1497], ["H", "8f", 0.2014, 0.189, 0.3413], ["Cu", "8f", 0.1623, 0.1529, 0.9181], ["C", "8f", 0.049, 0.1787, 0.4232], ["C", "8f", 0.0589, 0.3412, 0.6482], ["C", "8f", 0.0937, 0.0777, 0.5423], ["C", "8f", 0.0985, 0.1547, 0.6504], ["C", "8f", 0.168, 0.1835, 0.1507], ["C", "8f", 0.1714, 0.1111, 0.2559], ["Cl", "8f", 0.1996, 0.4784, 0.9585]], "relaxed_in": "r²SCAN+rVV10", "starting_structure": "a measured one from the Crystallography Open Database", "slab": {"atoms": 216, "thickness_A": 24.8, "surface_cell": {"a": 6.97, "b": 12.39, "gamma": 90.0}}}, "ground_state": {"method": "r²SCAN+rVV10", "program": "dft", "energy_above_hull_meV_per_atom": 190, "magnetic_order": "none"}, "notes_on_the_results": {"notes": ["Another cut of this face gives 0.13 J/m².", "The remaining notes are on the crystal's structure and ground state.", "Its volume ends 5% smaller than in the measured structure from which it began. The calculation leaves out thermal and zero-point expansion."]}, "run_times": {"this_property": ["The learned potential PET-OMat, first guess at the structure, which DFT may not use (72 atoms): 28 s on 4 vCPUs (AMD EPYC).", "The learned potential PET-OMat, screening and relaxations of candidate slabs, 6 runs: from 9 s (at most 128 atoms) to 16 min (at most 200 atoms, 6 faces) on 16 vCPUs, summing to 30 min.", "r²SCAN+rVV10 relaxation in a fixed cell, 9 runs (cell with vacuum): from 35 s (144 atoms, 6 k-points, 7 steps) to 4.3 min (144 atoms, 4 k-points, 22 steps) on 16 vCPUs, summing to 22 min.", "r²SCAN+rVV10 single point, 15 runs: from 10 s (144 atoms, 2 k-points, cell with vacuum) to 4.2 min (216 atoms, 6 k-points, cell with vacuum) on 16 vCPUs, summing to 15 min.", "r²SCAN+rVV10 single point with band energies, 6 runs: from 10 s (72 atoms, 30 k-points, bands at 1 k-point) to 4.2 min (216 atoms, 6 k-points, bands at 14 k-points, cell with vacuum) on 16 vCPUs, summing to 11 min.", "HSE06 single point with band energies (72 atoms, 16 k-points, bands at 1 k-point): 30 s on 32 vCPUs (AMD EPYC).", "HSE06 single point, 3 runs (144 atoms, 2 k-points, cell with vacuum): 53 s to 2.9 min each on 16 vCPUs, summing to 4.9 min.", "Together these used 22 vCPU-hours.", "These runs were for 5 cuts of its faces together."]}}